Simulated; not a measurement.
{"material": "Hf0.75Zr0.25O2 with La on 12.5% of the cation sites and compensating vacancies on 3.12% of the O sites, stress-free", "series": ["Fluorite oxides with 4 La on cation sites and 2 anion vacancies, in a cell of 32 formula units, stress-free: the host changes", "Hf0.75Zr0.25O2 with 4 X on cation sites and 2 anion vacancies, in a cell of 32 formula units, stress-free: the element X changes", "Hf0.75Zr0.25O2 with 2n La on cation sites and n anion vacancies, in a cell of 32 formula units, stress-free: the number n changes"], "method": "Plane-wave PAW DFT in our DFT code, with static nuclei, in a neutral periodic cell of 32 formula units, Hf21Zr7La4O62. Structures were searched with the learned potential PET-MAD, which also proposed the steps, and relaxed on r²SCAN+rVV10's forces at the k-point (¼, ¼, ¼). Values in r²SCAN, PBEsol and LDA are each relaxed again in that functional, on its own lattice, and HSE06's are single points on the r²SCAN+rVV10 structures. Energies, gaps and charges are taken on four k-points that include Γ, after a search for lower electronic states, which also tries spin in the main method, and in the others if the gap is narrow. A gap is between the last filled and the first empty level there, a defect's included. The smooth cutoff is centred at 570 eV, or 510 eV in HSE06. The cell's edges are free and its angles held. The polar phase's long axis is a, its polar and spacer layers alternate along b, and its polar axis is c. Space groups are those of the pure oxides. The starting state was tested for a plateau by relaxing its atoms further, towards 0.001 eV/Å, and then its cell if they moved, and any fall of over 0.5 meV per formula unit was kept. The reversed states and any minimum on a route weren't tested so. The cations are in one fixed quasi-random arrangement. Coordinations are Hoppe's effective ones, with their weighted bond lengths. The dopants' and vacancies' sites aren't searched again in the reversed state, so it can differ in energy. Uniform reversal is a climbing elastic band on which the rows of anions along c are held in step, as is the ions' net shift along a and b. The atoms are otherwise free. A barrier is its top over the starting state. That top wasn't tested for a second unstable direction, so a lower way may lie beside it. The polarisation is half the charge that a reversal moves along c, by Berry phases. Those phases, and the images' and the reversed state's energies, are at (¼, ¼, ¼). The steepest slope is the field along c at which the band's own path would run downhill throughout. Nothing is relaxed in a field, so it only estimates the intrinsic coercive field. Real films switch by nuclei and moving walls, at lower fields. The free path holds no atoms, and its barrier depends on the cell's size. It was searched with PET-MAD, on which its way between the saddles rests. The other methods have only the saddle that is highest in the main one.", "known_errors": ["The checks against measurements give mean differences, for r²SCAN+rVV10 unless another method is named. Our marks were set beforehand. A value's is in brackets, and changes between compositions or stresses have to be within 50% of their size, with 80% going the right way.", "The polarisation by the tetragonal route, against spontaneous ones inferred from Y-doped HfO2 films: 12% off on 3 values (mark 20%). This met our marks.", "That polarisation, against √3 times the remanent one of (111) HfO2 films with Ce, Y or Zr: 2.1 times as large on 5 values (mark 20%); the changes are 46% off; 2 of 2 go the right way. This missed our marks. A remanent value counts only the part of a film that is polar and switches.", "The steepest slope of a uniform reversal's energy against its polarisation, on the route where it's least, against the coercive fields along c of (111) HfO2 films with Ce, Y or Zr: 7.7 times as large on 5 values (mark 50%). This missed our marks. Films switch by nuclei and moving walls.", "Barriers have no measured values. Other dopants weren't checked, nor the effects of vacancies or strain.", "VASP's r²SCAN+rVV10 differs by 4% on 22 barriers (of 74 meV per formula unit on average).", "In undoped crystals, on 24 barriers (of 106 meV per formula unit on average), the differences from the RPA are 5% for r²SCAN+rVV10, 7% for r²SCAN, 5% for PBEsol, 9% for LDA and 12% for HSE06.", "The free path is searched twice, the second time harder, and the lower sound one is kept. ", "Our DFT code warns that the Berry phases' mesh is coarse, but 2×2×4 k-points changed 15 polarisations by 0.3% at most.", "Another quasi-random arrangement of the dopants changed 48 uniform barriers by 11% on average, and 37 meV per formula unit at most."], "doubts": ["Some of these results are doubtful; see the notes after them."], "starting_state": {"r²SCAN+rVV10": {"a_b_c_A": [5.278, 5.101, 5.153], "volume_per_cation_site_A3": 34.68, "by_element": {"La": {"coordination": 7.2, "bond_A": 2.431, "bader_charge_e": 2.15}, "Hf": {"coordination": 6.5, "bond_A": 2.127, "bader_charge_e": 2.72}, "Zr": {"coordination": 6.2, "bond_A": 2.128, "bader_charge_e": 2.67}, "O": {"coordination": 3.2, "bond_A": 2.14, "bader_charge_e": -1.36}}, "mean_anion_shifts_from_fluorite_A": {"tetragonal_along_a": 0.303, "polar_along_c": 0.23, "antipolar_along_c": 0.235}}, "gap_eV": {"r²SCAN+rVV10": 4.41, "HSE06": 5.54}}, "uniform_reversal": {"by the tetragonal structure": {"motion": "The threefold oxygens go back through their fluorite sites, and the same layers end polar.", "no_band_to_a_reversed_state": "In r²SCAN+rVV10 the reversed state relaxed to a structure nearer to the tetragonal phase. It ended 0.46 Å rms from the pure tetragonal phase, with 9 atoms over 0.7 Å from its sites, and 26% of the way to the antipolar phase."}, "with the layers changing roles": {"motion": "The spacer layers turn polar as the polar ones turn into spacers. Halfway is the Pbcn structure, or the tetragonal one where the antipolar shift vanishes.", "barrier_meV_per_formula_unit": {"r²SCAN+rVV10": 97.7, "r²SCAN": 88.4, "PBEsol": 86.6, "LDA": 96.0, "HSE06": 86.6}, "polarisation_uC_per_cm2": {"r²SCAN+rVV10": 40.7, "r²SCAN": 38.4, "PBEsol": 39.6, "LDA": 42.2}, "steepest_slope_as_a_field_there_and_back_MV_per_cm": {"r²SCAN+rVV10": [17.3, 4.5], "r²SCAN": [20.9, 3.6], "PBEsol": [30.1, 3.1], "LDA": [29.0, 3.5]}, "reversed_state's_energy_meV_per_formula_unit": {"r²SCAN+rVV10": 87.1, "r²SCAN": 80.9, "PBEsol": 81.2, "LDA": 89.8}, "antipolar_shift_near_halfway_A": {"r²SCAN+rVV10": 0.02, "r²SCAN": 0.01, "PBEsol": 0.04, "LDA": 0.02}, "r²SCAN+rVV10": {"anions'_mean_travel_against_the_cations_A": 0.467, "effective_charge_of_an_anion_over_that_travel_e": -1.95, "images": {"charge_switched_uC_per_cm2": [0.0, 5.8, 12.4, 20.1, 32.0, 43.6, 50.3, 54.7, 59.4, 64.5, 64.5, 73.9, 81.4], "energy_meV_per_formula_unit": [0.0, 5.7, 20.2, 37.1, 50.2, 58.6, 81.4, 92.2, 95.7, 97.6, 97.6, 92.6, 87.1], "largest_force_left_eV_per_A": 0.07}}, "top": {"r²SCAN+rVV10": {"a_b_c_A": [5.322, 5.163, 5.13], "volume_per_cation_site_A3": 35.24, "by_element": {"La": {"coordination": 6.7, "bond_A": 2.387, "bader_charge_e": 2.14}, "Hf": {"coordination": 6.0, "bond_A": 2.109, "bader_charge_e": 2.71}, "Zr": {"coordination": 6.2, "bond_A": 2.14, "bader_charge_e": 2.69}, "O": {"coordination": 3.1, "bond_A": 2.135, "bader_charge_e": -1.36}}, "mean_anion_shifts_from_fluorite_A": {"tetragonal_along_a": 0.327, "polar_along_c": -0.129, "antipolar_along_c": 0.144}}, "gap_eV": {"r²SCAN+rVV10": 3.83, "HSE06": 4.89}}}, "across the cation planes": {"motion": "The threefold oxygens go on through a plane of cations, by the Pbcm structure. That moves charge the opposite way to the other two routes.", "barrier_meV_per_formula_unit": {"r²SCAN+rVV10": 162.7, "r²SCAN": 167.0, "PBEsol": 159.8, "LDA": 164.9, "HSE06": 180.6}, "polarisation_uC_per_cm2": {"r²SCAN+rVV10": 68.3, "r²SCAN": 69.2, "PBEsol": 69.6, "LDA": 70.1}, "reversed_state's_energy_meV_per_formula_unit": {"r²SCAN+rVV10": 29.1, "r²SCAN": 28.3, "PBEsol": 28.9, "LDA": 31.3}, "no_field": "In r²SCAN+rVV10, r²SCAN, PBEsol and LDA the band takes another way, or is too irregular for one.", "r²SCAN+rVV10": {"anions'_mean_travel_against_the_cations_A": 0.756, "effective_charge_of_an_anion_over_that_travel_e": -2.02, "images": {"charge_switched_uC_per_cm2": [0.0, 7.1, 16.7, 28.5, 42.5, 57.7, 74.9, 84.3, 96.0, 107.9, 118.4, 126.8, 131.0, 134.8, 136.0, 136.7], "energy_meV_per_formula_unit": [0.0, 9.7, 40.2, 79.4, 119.3, 153.0, 162.7, 160.0, 147.5, 122.3, 97.2, 93.6, 96.7, 60.5, 39.9, 29.1], "largest_force_left_eV_per_A": 0.06}}, "top": {"r²SCAN+rVV10": {"a_b_c_A": [5.315, 5.046, 5.14], "volume_per_cation_site_A3": 34.46, "by_element": {"La": {"coordination": 7.2, "bond_A": 2.437, "bader_charge_e": 2.15}, "Hf": {"coordination": 5.9, "bond_A": 2.104, "bader_charge_e": 2.7}, "Zr": {"coordination": 6.1, "bond_A": 2.139, "bader_charge_e": 2.67}, "O": {"coordination": 3.0, "bond_A": 2.119, "bader_charge_e": -1.35}}, "mean_anion_shifts_from_fluorite_A": {"tetragonal_along_a": 0.308, "polar_along_c": 0.644, "antipolar_along_c": 0.642}}, "gap_eV": {"r²SCAN+rVV10": 4.01, "HSE06": 5.08}}}}, "easiest_uniform_route": {"r²SCAN+rVV10": "with the layers changing roles", "r²SCAN": "with the layers changing roles", "PBEsol": "with the layers changing roles", "LDA": "with the layers changing roles", "HSE06": "with the layers changing roles"}, "lowest_free_path_found": {"search": "PET-MAD relaxed 8 paths, towards 2 reversed states. The one that was kept, by its r²SCAN+rVV10 top, began as the route across the cation planes, taken by single rows of oxygen. It has 10 high summits in PET-MAD, of which r²SCAN+rVV10 refined 1.", "barrier_meV_per_formula_unit": {"r²SCAN+rVV10": 79.9, "PBEsol": 77.8, "LDA": 81.0, "HSE06": 88.1}, "r²SCAN+rVV10": {"barrier_eV_per_cell": 2.56, "barrier_over_the_lowest_uniform_one": 0.82, "rows_of_oxygen_at_the_top": {"under a fifth of the way": 1, "on their way": 4, "over four fifths of the way": 3}}, "top": {"r²SCAN+rVV10": {"a_b_c_A": [5.271, 5.075, 5.175], "volume_per_cation_site_A3": 34.61, "by_element": {"La": {"coordination": 6.9, "bond_A": 2.417, "bader_charge_e": 2.14}, "Hf": {"coordination": 6.3, "bond_A": 2.116, "bader_charge_e": 2.71}, "Zr": {"coordination": 6.5, "bond_A": 2.152, "bader_charge_e": 2.67}, "O": {"coordination": 3.1, "bond_A": 2.135, "bader_charge_e": -1.36}}, "mean_anion_shifts_from_fluorite_A": {"tetragonal_along_a": 0.335, "polar_along_c": 0.735, "antipolar_along_c": 0.725}}, "gap_eV": {"r²SCAN+rVV10": 4.14, "HSE06": 5.24}}}, "changes": {"from": "Hf0.75Zr0.25O2, stress-free", "the barrier to uniform reversal with the layers changing roles, in meV per formula unit": "Not compared, as the two cases' bands pass by different structures halfway.", "the barrier to uniform reversal across the cation planes, in meV per formula unit": {"r²SCAN+rVV10": 4.9, "r²SCAN": -4.6, "PBEsol": -1.5, "LDA": 7.8, "HSE06": -10.1, "methods_agree_on_the_sign": "no"}, "the barrier on the lowest free path found, in meV per formula unit": {"methods_agree_on_the_sign": "yes among these, but there is no value in r²SCAN"}, "the polarisation that reverses across the cation planes, in μC/cm²": {"r²SCAN+rVV10": 0.5, "r²SCAN": 0.3, "PBEsol": 2.3, "LDA": 3.0, "methods_agree_on_the_sign": "too close to tell"}}, "r²SCAN+rVV10_structure_at_the_top_with_the_layers_changing_roles": {"cell_A": [[10.645, 0.0, 0.0], [0.0, 10.326, 0.0], [0.0, 0.0, 10.26]], "fractional_positions": {"La": "0.9976 0.0056 0.0233; 0.2508 0.5022 0.2577; 0.4973 0.4917 0.5190; 0.4870 0.7578 0.7732", "Hf": "0.0152 0.0088 0.5146; 0.9763 0.2719 0.7737; 0.0026 0.5185 0.5058; 0.9946 0.7615 0.2665; 0.2300 0.9932 0.7731; 0.2261 0.2472 0.9941; 0.2638 0.2476 0.5132; 0.2102 0.5188 0.7554; 0.2633 0.7692 0.5183; 0.5082 0.9896 0.0352; 0.5172 0.2291 0.2718; 0.4770 0.2464 0.8049; 0.5199 0.4992 0.0245; 0.4942 0.7588 0.2795; 0.7461 0.9862 0.2838; 0.7363 0.9952 0.7807; 0.7598 0.2616 0.0318; 0.7718 0.2353 0.5154; 0.7398 0.5063 0.7819; 0.7593 0.7584 0.0295; 0.7631 0.7584 0.5312", "Zr": "0.0023 0.2600 0.2800; 0.0024 0.5056 0.0219; 0.9834 0.7633 0.7661; 0.2555 0.0036 0.2713; 0.2565 0.7625 0.0231; 0.5086 0.0134 0.5339; 0.7413 0.4967 0.2804", "O": "0.1688 0.1215 0.1334; 0.1096 0.1316 0.3803; 0.1769 0.1199 0.6223; 0.0953 0.1425 0.8695; 0.1027 0.3651 0.1382; 0.1439 0.3783 0.4202; 0.0570 0.4067 0.6600; 0.1323 0.3841 0.8920; 0.1512 0.6171 0.0960; 0.0881 0.6293 0.3682; 0.1442 0.6378 0.6139; 0.0557 0.6095 0.8571; 0.1215 0.8640 0.1584; 0.1545 0.8933 0.4029; 0.0982 0.8874 0.6487; 0.1347 0.8625 0.8892; 0.4129 0.1381 0.1338; 0.3617 0.1249 0.3922; 0.4413 0.1832 0.6199; 0.3268 0.1465 0.8615; 0.4007 0.3612 0.3534; 0.3244 0.3877 0.6553; 0.3849 0.3668 0.9585; 0.4144 0.6358 0.1139; 0.3401 0.6673 0.3670; 0.3840 0.6502 0.6127; 0.3069 0.6422 0.8692; 0.3663 0.8812 0.1548; 0.4129 0.8896 0.4037; 0.3498 0.9134 0.6408; 0.3730 0.9069 0.9107; 0.6620 0.1128 0.1359; 0.6124 0.1042 0.3871; 0.6738 0.1242 0.6352; 0.5706 0.0995 0.8762; 0.6020 0.3606 0.1418; 0.6554 0.3519 0.3961; 0.6326 0.3533 0.8771; 0.6709 0.6041 0.1106; 0.5874 0.6037 0.3496; 0.6603 0.6184 0.6291; 0.5774 0.5812 0.8659; 0.6092 0.8670 0.1550; 0.6548 0.8532 0.3945; 0.6150 0.8882 0.6441; 0.6404 0.8750 0.9146; 0.9010 0.1724 0.1368; 0.8624 0.1202 0.3815; 0.9307 0.1566 0.6201; 0.8290 0.1457 0.8797; 0.8511 0.4070 0.1431; 0.8981 0.3804 0.4008; 0.8002 0.3730 0.6524; 0.8783 0.3930 0.8993; 0.9155 0.6591 0.1169; 0.8405 0.6341 0.3798; 0.9029 0.6446 0.6232; 0.8200 0.6526 0.8725; 0.8514 0.8853 0.1549; 0.9048 0.8793 0.3988; 0.8529 0.8979 0.6412; 0.8754 0.8826 0.8849"}}, "notes_on_the_results": {"doubts": ["In r²SCAN+rVV10 the band with the layers changing roles turns sharply at its highest image, which thus wasn't climbing when the band ended. So that barrier is only that image's height, and may be no saddle's.", "On the route across the cation planes, in r²SCAN+rVV10, r²SCAN, PBEsol and LDA, an atom ends on another site than its own, as when it fills a vacancy. That hop is part of the route's energies and of the charge that it moves.", "In r²SCAN no saddle was found near the free path's top, so it has no value there."]}, "run_times": ["tighter r²SCAN+rVV10 relaxations of the phases in our DFT code, 12 runs (94 atoms): 66 to 124 s each on 8 vCPUs (AMD EPYC 9755).", "one route's r²SCAN+rVV10 relaxations and elastic bands in our DFT code, with starts and steps from PET-MAD, 3 runs (94 atoms): 1,037 to 2,333 s each on 8 vCPUs (AMD EPYC 9755).", "a search for paths with PET-MAD, and its r²SCAN+rVV10 saddles in our DFT code, 2 runs (94 atoms): 1,161 to 1,678 s each on 16 vCPUs (Intel Xeon 6975P-C).", "r²SCAN+rVV10 single points in our DFT code, with a search for lower electronic states and Bader charges (94 atoms): 1,639 s on 8 vCPUs (AMD EPYC 9755).", "the phases, bands and saddle relaxed again in r²SCAN, in our DFT code, with steps from PET-MAD (94 atoms): 2,002 s on 8 vCPUs (AMD EPYC 9755).", "tighter r²SCAN relaxations of the phases in our DFT code (94 atoms): 331 s on 8 vCPUs (AMD EPYC 9755).", "r²SCAN single points in our DFT code, with a search for lower electronic states (94 atoms): 633 s on 8 vCPUs (AMD EPYC 9755).", "the phases, bands and saddle relaxed again in PBEsol, in our DFT code, with steps from PET-MAD (94 atoms): 2,112 s on 8 vCPUs (AMD EPYC 9755).", "tighter PBEsol relaxations of the phases in our DFT code (94 atoms): 219 s on 8 vCPUs (AMD EPYC 9755).", "PBEsol single points in our DFT code, with a search for lower electronic states (94 atoms): 185 s on 8 vCPUs (AMD EPYC 9755).", "the phases, bands and saddle relaxed again in LDA, in our DFT code, with steps from PET-MAD (94 atoms): 1,980 s on 8 vCPUs (AMD EPYC 9755).", "tighter LDA relaxations of the phases in our DFT code (94 atoms): 209 s on 8 vCPUs (AMD EPYC 9755).", "LDA single points in our DFT code, with a search for lower electronic states (94 atoms): 177 s on 8 vCPUs (AMD EPYC 9755).", "HSE06 single points in our DFT code, with a search for lower electronic states, 2 runs (94 atoms): 16 to 65 s each on one H100.", "r²SCAN+rVV10 single points in our DFT code, with a search for lower electronic states and Berry phases (94 atoms): 2,191 s on 8 vCPUs (AMD EPYC 9755).", "r²SCAN single points in our DFT code, with a search for lower electronic states and Berry phases (94 atoms): 1,824 s on 8 vCPUs (AMD EPYC 9755).", "PBEsol single points in our DFT code, with a search for lower electronic states and Berry phases (94 atoms): 509 s on 8 vCPUs (AMD EPYC 9755).", "LDA single points in our DFT code, with a search for lower electronic states and Berry phases (94 atoms): 588 s on 8 vCPUs (AMD EPYC 9755).", "r²SCAN+rVV10 single points in our DFT code, with a search for lower electronic states, 2 runs (94 atoms): 258 to 286 s each on 8 vCPUs (AMD EPYC 9755)."]}